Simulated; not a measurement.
{"formula": "Ba3Mn2ScO9", "space_group": "P6_3/mmc", "property": "magnetic moments under pressure", "method": {"name": "r²SCAN+U (U = 1.7 eV on Mn), from cells of slightly less and more volume with the shape and atoms relaxed, at 0 K", "program": "dft", "known_error": "In our tests of r²SCAN on three strongly magnetic metals, the net moment's fall with pressure was within 12% of the measured one in two of them, but three times too small in YFe₂, and in 29 crystals whose d ln m/d ln V was 1 or more, another meta-GGA found no magnetic order in half, and typically differed by a factor of two in the rest."}, "notes": ["The remaining notes are on the crystal's structure and ground state.", "r²SCAN+U can choose the wrong magnetic order, or give one to a crystal that really has none."], "caution": "Some of these results are doubtful; see the notes after them.", "structure": {"cell": {"a": 5.737, "c": 13.977}, "sites": [["Ba", "2b", 0, 0, 0.25], ["Ba", "4f", "1/3", "2/3", 0.0921], ["Mn", "4f", "1/3", "2/3", 0.6575], ["Sc", "2a", 0, 0, 0], ["O", "6h", 0.5218, 0.0436, 0.25], ["O", "12k", 0.1738, 0.3476, 0.5853]], "relaxed_in": "r²SCAN+U (U = 1.7 eV on Mn)", "starting_structure": "a guess, made by putting other elements into another crystal's structure, and relaxing or resizing it with learned potentials"}, "values": {"log_moment_slope_with_log_volume": null, "hydrostatic_bulk_modulus_GPa": null}, "ground_state": {"method": "r²SCAN+U", "program": "dft", "energy_above_hull_meV_per_atom": 4, "magnetic_order": "ferromagnetic"}, "notes_on_the_results": {"notes": ["Under pressure the cell's shape doesn't follow smoothly, so the numbers that follow may be far off, and don't count as results. With 2% less and more volume (steps of 0.02 in ln V), and the shape and atoms relaxed, in the same magnetic order, the pressure changes by +1.80 and −2.68 GPa, which is a bulk modulus of 112 GPa. Each 1% of volume changes a by 0.27% and c by 0.45%. The integral of the spin density's size, which is 0.49 μB per atom, changes by −10.61% when squeezed and by +0.52% when stretched. Those make no single slope, as where the spin state changes. The squeezed side alone gives a d ln m/d ln V of 5.30 and the stretched side 0.26, and neither counts as a result.", "Its elastic constants didn't settle whether the structure is mechanically stable, and these results are for it with its symmetry kept.", "The remaining notes are on the crystal's structure and ground state.", "The ground state's Fermi level lies about 0.4 eV below a gap of about 2.6 eV, with 2 holes between them for every 30 atoms.", "The crystal comes out as a metal with its U, which suits insulators: a U favours moments, and an order of charges or orbitals that would open a gap can be missed."]}, "run_times": {"this_property": ["r²SCAN+U relaxation in a fixed cell, 7 runs (30 atoms, 324 k-points, spin-polarised): from 41 s (1 step) to 1.7 min (5 steps) on 16 vCPUs (AMD EPYC), summing to 9.8 min."]}}